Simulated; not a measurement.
{"series": "Capture at the levels of Mg_Si–Sc_Si in 4H-SiC", "what_changes": "the charge", "about": "These values are gathered from the members' own records, and the series may have further members that aren't given here. A pair of members is compared in the methods that have both. The methods disagree on it if two put it in opposite orders, each by more than any stated margin, and it's otherwise too close to tell if one is within that margin. Signs are counted likewise. A percentage is null where the mean size is within the margin. Agreement between methods doesn't show that they're right.", "quantities": [{"quantity": "the level above the valence band, in eV", "methods_and_checks": ["DFT, in supercells of 120 to 224 sites, with the screened hybrid HSE06, r²SCAN with 1/ε∞ of exact exchange (DD-r²SCAN), the middle-range hybrid HISS and plain r²SCAN. Each has its own band edges and its own curves, along the line between the two charges' minima. A small v is a vacancy. HSE06's levels passed their lab check, missing 55 measured ones, mostly in Si, Ge and GaN, by 0.13 eV on average (10% of the gap), while HISS's and r²SCAN's failed it. HSE06's differences within a host missed by 0.14 eV, nearly their own mean size, its only three in oxides were about 0.4 eV too shallow, and no gate oxide or silicon nitride was checked."], "members": [{"member": "(+1/0)", "note": "It lies on the hexagonal site of Si and the quasi-cubic site of Si. Its own record has further notes. It's outside the gap in r²SCAN.", "HSE06": 0.16, "DD-r²SCAN": 0.32, "HISS": 0.37, "r²SCAN": -0.09}, {"member": "(0/-1)", "note": "It lies on the hexagonal site of Si and the quasi-cubic site of Si. Its own record has further notes.", "DD-r²SCAN": 0.75, "HISS": 0.8, "r²SCAN": 0.32}, {"member": "(-1/-2)", "note": "It lies on the hexagonal site of Si and the quasi-cubic site of Si. Its own record has further notes.", "HSE06": 1.03, "DD-r²SCAN": 1.18, "HISS": 1.28, "r²SCAN": 0.78}, {"member": "(-2/-3)", "note": "It lies on the quasi-cubic site of Si and the quasi-cubic site of Si. Its own record has further notes.", "HSE06": 1.81, "DD-r²SCAN": 1.97, "HISS": 2.12, "r²SCAN": 1.5}]}, {"quantity": "the mean of the two charges' relaxation energies, in eV", "methods_and_checks": ["DFT, in supercells of 120 to 224 sites, with the screened hybrid HSE06, r²SCAN with 1/ε∞ of exact exchange (DD-r²SCAN), the middle-range hybrid HISS and plain r²SCAN. Each has its own band edges and its own curves, along the line between the two charges' minima. A small v is a vacancy. These missed their lab check: 20 in HSE06, mostly in GaN, were too large by 0.17 eV on average (53% of their mean), as an offset and not a factor, though changes within a host were good to 28%."], "members": [{"member": "(+1/0)", "note": "It lies on the hexagonal site of Si and the quasi-cubic site of Si. Its own record has further notes.", "HSE06": 0.39, "DD-r²SCAN": 0.43, "HISS": 0.52, "r²SCAN": 0.21}, {"member": "(0/-1)", "note": "It lies on the hexagonal site of Si and the quasi-cubic site of Si. Its own record has further notes.", "HSE06": 0.3, "DD-r²SCAN": 0.31, "HISS": 0.39, "r²SCAN": 0.21}, {"member": "(-1/-2)", "note": "It lies on the hexagonal site of Si and the quasi-cubic site of Si. Its own record has further notes.", "HSE06": 0.32, "HISS": 0.46, "r²SCAN": 0.22}, {"member": "(-2/-3)", "note": "It lies on the quasi-cubic site of Si and the quasi-cubic site of Si. Its own record has further notes.", "HSE06": 0.39, "DD-r²SCAN": 0.41, "HISS": 0.47, "r²SCAN": 0.32}]}, {"quantity": "the classical barrier to capturing an electron, in eV, where the level is in the gap and the curves give one under 2.5", "methods_and_checks": ["DFT, in supercells of 120 to 224 sites, with the screened hybrid HSE06, r²SCAN with 1/ε∞ of exact exchange (DD-r²SCAN), the middle-range hybrid HISS and plain r²SCAN. Each has its own band edges and its own curves, along the line between the two charges' minima. A small v is a vacancy. These missed their lab check: half of 16 in HSE06 were 0.12 to 2.3 eV where the measured activation energy is under 0.09, so a high one doesn't show that the real capture is slow."], "members": [{"member": "(+1/0)", "note": "It lies on the hexagonal site of Si and the quasi-cubic site of Si. Its own record has further notes. HSE06's is over 2.5."}, {"member": "(0/-1)", "note": "It lies on the hexagonal site of Si and the quasi-cubic site of Si. Its own record has further notes. HSE06's is over 2.5."}, {"member": "(-1/-2)", "note": "It lies on the hexagonal site of Si and the quasi-cubic site of Si. Its own record has further notes. HSE06's, DD-r²SCAN's, HISS's and r²SCAN's rest on an extended curve."}, {"member": "(-2/-3)", "note": "It lies on the quasi-cubic site of Si and the quasi-cubic site of Si. Its own record has further notes."}]}, {"quantity": "the classical barrier to capturing a hole, in eV, where the level is in the gap and the curves give one under 2.5", "methods_and_checks": ["DFT, in supercells of 120 to 224 sites, with the screened hybrid HSE06, r²SCAN with 1/ε∞ of exact exchange (DD-r²SCAN), the middle-range hybrid HISS and plain r²SCAN. Each has its own band edges and its own curves, along the line between the two charges' minima. A small v is a vacancy. These missed their lab check: half of 16 in HSE06 were 0.12 to 2.3 eV where the measured activation energy is under 0.09, so a high one doesn't show that the real capture is slow."], "members": [{"member": "(+1/0)", "note": "It lies on the hexagonal site of Si and the quasi-cubic site of Si. Its own record has further notes.", "HSE06": 0.04, "DD-r²SCAN": 0.01, "HISS": 0.01}, {"member": "(0/-1)", "note": "It lies on the hexagonal site of Si and the quasi-cubic site of Si. Its own record has further notes. HSE06's, DD-r²SCAN's and r²SCAN's rest on an extended curve.", "r²SCAN": 0.02}, {"member": "(-1/-2)", "note": "It lies on the hexagonal site of Si and the quasi-cubic site of Si. Its own record has further notes. HSE06's, DD-r²SCAN's, HISS's and r²SCAN's rest on an extended curve."}, {"member": "(-2/-3)", "note": "It lies on the quasi-cubic site of Si and the quasi-cubic site of Si. Its own record has further notes. HSE06's, DD-r²SCAN's and HISS's rest on an extended curve."}]}]}